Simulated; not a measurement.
{"film": "amorphous InGaZnO₄ of low density (5.24 g/cm³)", "defect": "one added Cl", "series": "Added Cl atoms in amorphous InGaZnO₄ of low density (5.24 g/cm³), from site to site", "method": "Plane-wave PAW DFT in our DFT code, at the one k-point (¼, ¼, ¼) and at the film's own fixed lattice. r²SCAN found the structures, with the middle of a smooth cutoff at 330 eV in the searches and then at 540 eV. HSE06, DD-PBE0 and HISS are single points at those structures, at 510 eV. DD-PBE0 has 1/ε∞ = 0.307 of exact exchange, by the film's calculated ε∞, and HISS is a double range-separated hybrid. An even number of electrons was relaxed without spin, and then tested for a lower magnetic state in r²SCAN, but not in the hybrids. \"HSE06, relaxed\" is no single point, but has each structure converged again in HSE06. At each charge DFT relaxed starting structures about the site. Where a first round of those gave a form of the wanted sort, with an even number of electrons, a learned potential proposed more. The lowest form of that sort was taken, which needn't be the lowest in the cell. Where hops were searched, it then settled, step by step, into any lower minimum that it reaches with its charge kept, either over less than 0.2 eV or, if that minimum is no hop away, by a way no higher than its lowest hop. The film wasn't annealed about it. Only the ion Cl⁻ was searched, between the film's atoms or in the place of an O that it pushes out. The first starts lay within about 3.5 Å of the chosen O, and were followed wherever they relaxed to. A formation energy has the Fermi level at the same method's conduction edge, counts Cl from ½Cl₂ at rest, and has Kumagai and Oba's correction for a charge's images. The edges are from a 2×2×2 mesh through Γ. Electrons that spread over more than a quarter of the atoms are the band's, and give no value. Atoms' charges and spins, lengths and harmonic wavenumbers are r²SCAN's, the last with all but the defect's own atoms held. A free energy adds the ideal gases, those atoms' modes and an O₂'s spin states, less the chosen O's three modes for each O of the film that those atoms include or replace, and no other change in the film's vibrations or edges. To see whether the glass itself had relaxed, each of r²SCAN's forms was undone and relaxed, which can miss a gain. A form one hop away wasn't, and may include one. It's the end of a hop that was recorded, and others may end lower. In, Ga and Zn count as bonded to O, F or N within 2.65, 2.35 and 2.5 Å, and to Cl within 0.35 more. Two anions are bonded within 2.1 Å, or 2.3 with Cl. A metal's count of O leaves out an added O₂. Its bond to O is broken or made if it passes that length by 0.15 Å on both sides. Coordinates are in Å from the middle of the defect's anions, or from the O that has most of a lone hole, as are a form's distances to the chosen site and to other forms. The film's change leaves out any atom that is added or taken out, with its bonds.", "film's_making": "The film is modelled by 8 cubic, periodic and stoichiometric cells of 168 atoms, with no surface and no hydrogen of their own. A learned potential cooled each from a melt, at 10 K/ps from 1,900 to 700 K, in a swollen box that it then released, which left it less dense, with wider voids. r²SCAN relaxed the cells to zero pressure, though a cube keeps a shear stress of about 1 GPa, and aged them: it put a vacancy (neutral, and +2) or a proton at each O, or a hydride beside each metal atom, relaxed, undid that and relaxed again, and kept any form that was over 0.04 eV lower with no O–O or metal–metal bond. A wider search can still find lower ones. A sputtered or ALD film isn't made so, and its structure may differ.", "known_errors": "At 30 sites of ten such defects in three compositions, r²SCAN's search was repeated with up to twice the starts and other random shakes. Of their 55 forms, 51 kept their energy within 0.05 eV. The other four differed by 0.3 to 0.5 eV (20 to 35% of r²SCAN's mean gap), two each way, so a search can miss a lower form. In cells four times as large, relaxed again in r²SCAN at the lower cutoff and with no new search, 55 formation energies moved by 0.13 eV, and 39 levels by 0.12 (root mean squares; both about 9% of that gap). Those of charged added O, of two holes and of two trapped electrons moved by up to 0.5. At the same structures, 16 r²SCAN levels differed in VASP by 0.04 eV, and 47 formation energies by 0.08 (root mean squares; 3 and 6% of that gap).", "lab_check": "No energy or level of this defect in an amorphous film was compared with a measurement, so those and their trends with composition are unchecked. In crystals, the enthalpies of making ZnCl₂, GaCl₃ and InCl₃ from their metals' oxides and Cl₂, with O₂ given off, were compared with measured ones, at 298 K and with r²SCAN's harmonic modes. HSE06's were 0.06 eV off for each Cl (a root mean square; 25% of these small enthalpies), within our bar of 0.2 eV, r²SCAN's 28%, DD-PBE0's 24% and HISS's 9%. HSE06's changes between metals were off by 12% of the measured changes, within our bar of 50%. None has dispersion, which would lower these open crystals, so errors may cancel there. HSE06's gap of amorphous InGaZnO₄ is 21% under measured ones, and DD-PBE0's and HISS's are 8 to 9% over.", "cell": {"atoms": "In24 Ga24 Zn24 O96", "side_Å": 13.43, "film's_density_g/cm³": 5.24}, "site": "cell 7, site 142, an O that was chosen at random, apart from its cell's others", "cell's_gap_eV": {"r²SCAN": 1.35, "HSE06": 2.48, "DD-PBE0": 3.72, "HISS": 3.36, "HSE06, relaxed": 2.5}, "calculated_static_permittivity_in_the_correction": 10.0, "charges": [{"charge": "−1", "starting_structures": "45", "it_is": "a chloride ion", "its_anions": [{"atom": "Cl", "its_metals_(and_how_many_O_each_has)": "Zn at 2.52 Å (3 O), In at 2.70 Å (5 O), In at 2.87 Å (5 O)", "Bader_charge_e": -0.7}], "from_the_chosen_site_Å": 2.91, "film's_change": {"furthest_move": "In by 1.02 Å", "move_over_0.5_Å": "2 In, 5 O and 1 Zn", "bonds_broken": "2 In–O and 1 Zn–O", "bonds_made": "3 In–O"}, "atoms_within_3.5_Å_xyz": "Cl 0.00 0.00 0.00; Zn -1.52 1.94 0.57; In 0.93 -1.49 2.04; In 2.17 -1.34 -1.31; O 0.06 2.62 1.64; O -2.79 0.67 1.18; O 0.42 -2.44 -1.92; O -1.11 -2.40 1.70; O 1.62 0.14 -2.78; O 1.97 0.26 2.56; O 3.18 0.42 -0.55; O 2.16 -2.41 0.56; Ga 2.36 1.51 -1.75; In -0.40 -0.86 -3.20; O -1.89 0.46 -2.72; Ga 0.66 1.46 2.96; O -0.63 0.14 3.35; O 1.36 2.96 -1.26", "its_own_atoms'_wavenumbers_cm⁻¹": [213, 175, 141], "formation_energy_eV": {"r²SCAN": -1.55, "HSE06": -1.44, "DD-PBE0": -2.04, "HISS": -2.0, "HSE06, relaxed": -1.48}, "of_which_the_images'_correction_in_r²SCAN_eV": 0.11, "to_add_for_a_free_energy_eV": {"against": "1 bar of Cl₂"}}], "notes": ["At charge −1, this is the form into which it settled while its hops were searched, 0.10 eV under the first search's lowest in r²SCAN.", "At charge −1, the film doesn't go back once the defect is undone, but in r²SCAN stays 0.22 eV over where it began."], "note_on_the_runs": "A run of rough relaxations has up to four, with the time of all and the steps of the longest.", "run_times": ["rough r²SCAN relaxations of a search, in our DFT code, 15 runs (168 to 169 atoms): 100 to 2,289 s each on 4 vCPUs (AMD EPYC, Intel Xeon).", "relaxations with a learned potential, and not DFT (169 atoms): 7 s on one shared H100.", "r²SCAN relaxation and single point, in our DFT code, 3 runs (168 to 169 atoms): 240 to 409 s each on 8 vCPUs (AMD EPYC, AMD EPYC 9755, Intel Xeon).", "single points in HSE06, DD-PBE0, HISS, with the search for lower states, in our DFT code, 2 runs (169 atoms): 53 to 55 s each on one H100.", "HSE06 relaxation and single point, in our DFT code, 2 runs (169 atoms): 25 to 35 s each on one H100.", "r²SCAN force constants by finite differences, in our DFT code, 3 runs (168 to 169 atoms): 281 to 535 s each on 8 vCPUs (AMD EPYC, AMD EPYC 9755, Intel Xeon).", "the molecule Cl₂ in each method, with its modes, in our DFT code (2 atoms): 120 s on 8 vCPUs (AMD EPYC).", "rough r²SCAN relaxations of a search, in our DFT code (168 atoms): 51 s on 8 vCPUs (AMD EPYC).", "r²SCAN relaxation and single point, in our DFT code (168 atoms): 15 s on one H200.", "single points in HSE06, DD-PBE0, HISS, with the search for lower states, in our DFT code (168 atoms): 51 s on one H200.", "HSE06 relaxation and single point, in our DFT code (168 atoms): 26 s on one H200.", "single points in r²SCAN, HSE06, DD-PBE0, HISS, with the search for lower states, in our DFT code (168 atoms): 134 s on one H200.", "single points in HSE06, with the search for lower states, in our DFT code (168 atoms): 38 s on one H200."]}